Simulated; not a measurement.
{"formula": "LiPb2GaCl6", "space_group": "R3", "property": "electric field gradients and quadrupole couplings", "method": {"name": "r²SCAN+rVV10", "program": "dft", "known_error": "In our tests on 74 crystals, 83 quadrupole couplings of various elements lay typically 10% from the measured ones, and within 25% four times in five, though small ones can be far off."}, "notes": ["The gradients are for atoms at rest. Vzz is the tensor's principal value of largest size. A coupling is the size of eQVzz/h, for the isotope's tabulated quadrupole moment Q (Stone, IAEA, INDC(NDS)-0833, 2021). A site's number counts its element's sites in the structure's order.", "Spin–orbit coupling is left out, which can move the gradients at and beside Pb. In our tests it moved some heavy elements' by next to nothing, and Bi's in Bi₂Se₃ by over half.", "We haven't compared a gradient at Pb1 and Pb2 with measurement, so the known error doesn't cover it.", "The remaining notes are on the crystal's structure and ground state.", "Without spin–orbit coupling, the gap in r²SCAN+rVV10 of a halide of Tl or Pb is typically about 10% too narrow.", "With spin–orbit coupling a gap in r²SCAN+rVV10 is usually too narrow, so it needn't be nearer the real one than the gap without."], "caution": "Some of these results are doubtful; see the notes after them.", "structure": {"cell": {"a": 7.092, "c": 19.123}, "sites": [["Li", "3a", 0, 0, 0], ["Pb", "3a", 0, 0, 0.1989], ["Pb", "3a", 0, 0, 0.6886], ["Ga", "3a", 0, 0, 0.4912], ["Cl", "9b", 0.0065, 0.7156, 0.0906], ["Cl", "9b", 0.0398, 0.3478, 0.5995]], "relaxed_in": "r²SCAN+rVV10", "starting_structure": "a calculated one from the Alexandria database"}, "values": {"sites": {"Li": {"Vzz_1e21_V_per_m2": 0.011, "asymmetry": 0.0, "isotope": "7Li", "quadrupole_coupling_size_MHz": 0.011, "highest_NQR_line_MHz": 0.005}, "Pb1": {"Vzz_1e21_V_per_m2": -0.25, "asymmetry": 0.0}, "Pb2": {"Vzz_1e21_V_per_m2": 4.72, "asymmetry": 0.0}, "Ga": {"Vzz_1e21_V_per_m2": 0.67, "asymmetry": 0.0, "isotope": "69Ga", "quadrupole_coupling_size_MHz": 2.78, "highest_NQR_line_MHz": 1.39}, "Cl1": {"Vzz_1e21_V_per_m2": 5.34, "asymmetry": 0.69, "Vzz_axis": "at 89° to its shortest bond (to Li)", "isotope": "35Cl", "quadrupole_coupling_size_MHz": 10.5, "highest_NQR_line_MHz": 5.68}, "Cl2": {"Vzz_1e21_V_per_m2": 4.92, "asymmetry": 1.0, "isotope": "35Cl", "quadrupole_coupling_size_MHz": 9.72, "highest_NQR_line_MHz": 5.61}}}, "ground_state": {"method": "r²SCAN+rVV10", "program": "dft", "energy_above_hull_meV_per_atom": 118, "magnetic_order": "none"}, "notes_on_the_results": {"notes": ["By Löwdin's projections, Cl1's p orbital along the axis of Vzz holds 1.75 electrons, and the two across it 1.87 each on average; Cl2's p orbital along the axis of Vzz holds 1.76 electrons, and the two across it 1.88 each on average. These counts move charge from anions to cations, so they compare only between sites with like neighbours, and to about 0.03 electron. In our tests an imbalance of under 0.2 electron followed the gradient poorly.", "Where the asymmetry is near 1, Vzz's sign and axis say little."]}, "run_times": {"this_property": ["r²SCAN+rVV10 single point with electric field gradients (10 atoms, 162 k-points): 57 s on 4 vCPUs (Intel Xeon).", "r²SCAN+rVV10 single point (10 atoms, 162 k-points): 23 s on 4 vCPUs (AMD EPYC).", "Together these used 5.3 vCPU-minutes."]}}